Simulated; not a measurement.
{"formula": "CaMg4Zn2", "space_group": "Cmmm", "property": "orbital make-up of the electronic states", "method": {"name": "r²SCAN, with Löwdin's projections of the states", "program": "our DFT code", "known_error": "In our tests on 61 crystals, our DFT code and VASP agreed within 0.05 eV on a centre and 1 point on a share nine times in ten, but another choice of orbitals often changes a share by 10 to 60% of itself, and typically moves a centre by 0.1 eV, or by 0.3 for an early metal's d and 0.7 for a metal's p."}, "notes": ["Our DFT code projects the states on free atoms' orbitals, made orthogonal by Löwdin's method, and our own script averages over energy, so counts and shares are approximate.", "A shell's centre is the mean energy of the middle 80% of its filled states, over all its element's atoms, and its marks are the means around their 10% and 90% points. Its count includes its share of the bonds, so a formally empty shell has one too.", "In our tests against measurement (in arXiv:1505.05245 and arXiv:2007.11150), r²SCAN put the d states of Zn and Cd 1.6 to 3.2 eV too high.", "Energies are from the Fermi level, and states are counted down to −17 eV. A shell may have gaps between its marks, so its centre is a mean and needn't be a level. Weight in a distant band can pull a mark far out, and the centre too.", "Densities of states are of both spins, and are converged to about 5%, except beside narrow peaks and in dips. Those at the Fermi level are averaged over about 0.1 eV, so beside a steep edge they take in its tail.", "The empty d shell of Ca is projected on for the shares, and not for the counts.", "The d shell of Ca is wide enough to take in part of the neighbours' states, so its weight at the Fermi level can be too high."], "caution": "Some of these results are doubtful; see the notes after them.", "structure": {"cell": {"a": 4.255, "b": 16.637, "c": 4.424}, "sites": [["Ca", "2a", 0, 0, 0], ["Mg", "4i", 0, 0.3226, 0], ["Mg", "4j", 0, 0.1796, 0.5], ["Zn", "4j", 0, 0.4264, 0.5]], "relaxed_in": "r²SCAN", "starting_structure": "a calculated one from the Alexandria database"}, "values": {"filled_shells": {"Zn 3d": {"electrons_per_atom": 10.0, "centre_eV": -7.43, "lower_mark_eV": -7.8, "upper_mark_eV": -7.2}}, "states_at_the_fermi_level_per_eV_per_atom": 0.44, "mean_states_per_eV_per_atom_in_ranges_from_the_fermi_level": {"−1.5 to 0 eV": 0.43, "−0.3 to 0 eV": 0.44, "0 to 0.3 eV": 0.45, "0 to 1.5 eV": 0.41}, "shares_at_the_fermi_level_percent": {"Ca 3d": 21, "the rest": 79}, "states_at_the_fermi_level_per_eV_per_atom_of_its_element": {"Ca 3d": 0.63, "Zn 3d": 0.005}}, "ground_state": {"method": "r²SCAN", "program": "our DFT code", "energy_above_hull_meV_per_atom": 15, "magnetic_order": "none"}, "notes_on_the_results": {"notes": ["Within 1.5 eV of the Fermi level the density of states, per eV and atom and averaged over about 0.1 eV, is highest (0.46) at −0.35 eV. Within 1.5 eV of the Fermi level it is lowest (0.35) at +1.20 eV.", "The rest of the states lies in shells that aren't named, such as most elements' outer s, or in no orbital, as between the atoms. At the Fermi level it is so large that the named shells are a poor description. Most metals' empty p shells aren't projected on, so their neighbours' counts and shares take in part of that weight."]}, "run_times": {"this_property": ["Our DFT code, r²SCAN single point with density of states, 2 runs (7 atoms, 648 k-points, 3,840-point k-mesh for the density of states): 20 to 21 s each on 16 vCPUs (AMD EPYC).", "Of these, the runs added for the analysis of the shells (methods run: r²SCAN) used 5.6 vCPU-minutes.", "Of these, the runs added for the analysis of the Fermi level (methods run: r²SCAN) used 5.3 vCPU-minutes.", "A calculation may also rest on runs that weren't added for it."]}}